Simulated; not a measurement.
{"formula": "Zr4Cu3Ga", "space_group": "Pmm2", "property": "electric field gradients and quadrupole couplings", "method": {"name": "r²SCAN", "program": "dft", "known_error": "In our tests on 74 crystals, none a known magnet or with a U, 83 quadrupole couplings lay typically 10% from the measured ones, but small ones can be far off, and in four salts with nearly degenerate d orbitals Fe's Mössbauer splittings were mostly 1.6 to 3 times too large."}, "notes": ["The gradients are for atoms at rest. Vzz is the tensor's principal value of largest size. A coupling is the size of eQVzz/h, for the isotope's tabulated quadrupole moment Q (Stone, IAEA, INDC(NDS)-0833, 2021). A site's number counts its element's sites in the structure's order.", "The gradients are those of the magnetic state, whose order, uneven filling of the orbitals or slight distortion can give a site a gradient or an asymmetry that the structure's symmetry forbids. Where it makes a site's atoms differ, the largest is given. An NQR line leaves out the hyperfine field of that order, which would split it."], "caution": "Some of these results are doubtful; see the notes after them.", "structure": {"cell": {"a": 3.358, "b": 4.088, "c": 10.439}, "sites": [["Zr", "1a", 0, 0, 0], ["Zr", "1b", 0, 0.5, 0.315], ["Zr", "1c", 0.5, 0, 0.5085], ["Zr", "1d", 0.5, 0.5, 0.8045], ["Cu", "1a", 0, 0, 0.7268], ["Cu", "1b", 0, 0.5, 0.5864], ["Cu", "1c", 0.5, 0, 0.2293], ["Ga", "1d", 0.5, 0.5, 0.086]], "relaxed_in": "r²SCAN", "starting_structure": "a calculated one from the Alexandria database"}, "values": {"sites": {"Zr1": {"Vzz_1e21_V_per_m2": -7.11, "asymmetry": 0.37, "isotope": "91Zr", "quadrupole_coupling_size_MHz": 30.3, "highest_NQR_line_MHz": 8.85}, "Zr2": {"Vzz_1e21_V_per_m2": -3.06, "asymmetry": 0.63, "isotope": "91Zr", "quadrupole_coupling_size_MHz": 13.0, "highest_NQR_line_MHz": 3.67}, "Zr3": {"Vzz_1e21_V_per_m2": 0.95, "asymmetry": 0.25, "isotope": "91Zr", "quadrupole_coupling_size_MHz": 4.03, "highest_NQR_line_MHz": 1.19}, "Zr4": {"Vzz_1e21_V_per_m2": -0.21, "asymmetry": 0.35, "isotope": "91Zr", "quadrupole_coupling_size_MHz": 0.884, "highest_NQR_line_MHz": 0.259}, "Cu1": {"Vzz_1e21_V_per_m2": 5.27, "asymmetry": 0.02, "Vzz_axis": "along a", "isotope": "63Cu", "quadrupole_coupling_size_MHz": 28.0, "highest_NQR_line_MHz": 14.0}, "Cu2": {"Vzz_1e21_V_per_m2": 4.66, "asymmetry": 0.24, "Vzz_axis": "along a", "isotope": "63Cu", "quadrupole_coupling_size_MHz": 24.8, "highest_NQR_line_MHz": 12.5}, "Cu3": {"Vzz_1e21_V_per_m2": 4.82, "asymmetry": 0.15, "Vzz_axis": "along a", "isotope": "63Cu", "quadrupole_coupling_size_MHz": 25.7, "highest_NQR_line_MHz": 12.9}, "Ga": {"Vzz_1e21_V_per_m2": 7.62, "asymmetry": 0.05, "isotope": "69Ga", "quadrupole_coupling_size_MHz": 31.5, "highest_NQR_line_MHz": 15.8}}}, "ground_state": {"method": "r²SCAN", "program": "dft", "energy_above_hull_meV_per_atom": 55, "magnetic_order": "ferromagnetic", "kind_of_order_is_decided_in_this_method": false}, "notes_on_the_results": {"notes": ["By Löwdin's projections, Cu1's d orbitals hold 9.63 electrons, and dxy + dx²−y² − (dxz + dyz)/2 − dz² is −0.02, with z along the axis of Vzz; Cu2's d orbitals hold 9.63 electrons, and dxy + dx²−y² − (dxz + dyz)/2 − dz² is −0.02, with z along the axis of Vzz; Cu3's d orbitals hold 9.63 electrons, and dxy + dx²−y² − (dxz + dyz)/2 − dz² is −0.03, with z along the axis of Vzz. These counts move charge from anions to cations, so they compare only between sites with like neighbours, and to about 0.03 electron. A positive imbalance makes Vzz more positive, but uneven p orbitals, which aren't counted, often outweigh it.", "At Zr1, Zr2, Zr3, Zr4 and Ga, a coarser mesh of k-points may change the gradient by up to a quarter, or by 0.04 × 10²¹ V/m² where it is small.", "The remaining notes are on the crystal's structure and ground state.", "The magnetic order is undecided, since the lowest states are too close to rank with confidence. DFT often gives a metal weak moments that the real one lacks, so this one's may not be real."]}, "run_times": {"this_property": ["r²SCAN single point with electric field gradients, 2 runs (8 atoms, spin-polarised): 1.9 min (1,300 k-points) and 3.2 min (2,856 k-points) on 16 vCPUs (AMD EPYC).", "r²SCAN single point (8 atoms, 594 k-points, spin-polarised): 78 s on 16 vCPUs (AMD EPYC).", "Together these used 1.7 vCPU-hours."]}}